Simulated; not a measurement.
{"property": "capture of carriers at a defect's level", "host": "wurtzite GaN", "formula": "GaN", "space_group": "P6_3mc", "defect": "Cd on a site of Ga next to Li on a site of Ga", "symbol": "Cd_Ga–Li_Ga", "level": "(0/-1)", "method": "Every value is calculated by DFT, and not measured, in our plane-wave PAW DFT code. Each is under its method's name: the screened hybrid HSE06; DD-r²SCAN, which is r²SCAN with a share of 1/ε∞ = 0.184 of unscreened exact exchange; the middle-range hybrid HISS; or plain r²SCAN, whose gap is too narrow. The cell has 156 sites, on r²SCAN's lattice, with one mean-value k-point and smooth cutoffs centred on 480 eV (HSE06 and HISS) and 510 eV (DD-r²SCAN and r²SCAN). Each charge's start came from a search of many sites, shapes and spins in r²SCAN and HSE06, on an earlier build. HSE06 relaxed those starts. To find two states that a downhill path joins, one charge's structure is then given the other charge and relaxed. Each method relaxed both states at those spins, and followed each along the line through the minima, with closed shells kept unpolarised. Lower electronic states were searched for at both minima's structures, and not at the other points. The points take a looser SCF tolerance than the default, which moved a test's energy by under 0.2 meV. Where the carrier leaves its orbital on the defect, the difference of the two curves is extended as a straight line. Levels have Kumagai and Oba's correction (Phys. Rev. B 89, 195205), and count from that method's own band edges. The ions beyond the cell are added, as a second vibration that a point charge displaces, to the relaxation energies, Huang–Rhys factors, light, barriers and cross-sections. Cross-sections follow Alkauskas, Yan and Van de Walle (Phys. Rev. B 90, 075202), on each method's anharmonic curves. All take HSE06's electron–phonon coupling with the bands within 26 meV of the edge, uncorrected for the cell's charge, and a point charge's Sommerfeld factor at HSE06's harmonic mean mass. That analysis is by our own code. There is no spin–orbit coupling, dispersion term, vibrational entropy or narrowing of the gap by vibrations.", "lab_check": {"result": "This kind missed most of the marks that were set before it was compared with measurements. Only its levels passed. The figures are HSE06's, mostly for Si, Ge and GaN, and no gate oxide or silicon nitride was checked.", "levels": "Passed in HSE06 and DD-r²SCAN, and missed in the other two. 55 of 57 were found, and missed by 0.13 eV on average (10% of the gap), and by up to 0.67. DD-r²SCAN's missed by 0.13, HISS's by 0.18 and r²SCAN's by 0.28. Differences within a host missed by 0.14 eV, which is 90% of their mean size, though those over 0.2 eV had the right sign in 93% of pairs. The only three in oxides (Ga₂O₃ and ZnO) were all about 0.4 eV too shallow (34 to 71% of their depth). HSE06's gaps of GaN and AlN are 8% too narrow, and the other hybrids' 5 to 16% too wide. Oxides' gaps may be further off.", "relaxation_energies": "Missed. 20 were too large by 0.17 eV on average (53% of the measured mean), as an offset and not a factor, and the other hybrids' were larger still. In GaN about 0.07 eV of that comes from how the measured ones are defined. Changes within a host were good to 28%, and those over 0.1 eV had the right sign in 96% of pairs. Ten phonon energies were 37% too low, largely as they leave out the ions beyond the cell.", "light": "Missed. All 16 energies were too low, by 0.45 eV on average (17%; DD-r²SCAN's missed by 12% and HISS's by 11%) and by up to 1.3 in ZnO, though changes over 0.2 eV within a host all had the right sign. Ten widths in GaN were within 11% on average, but their order was unreliable.", "cross_sections": "Missed badly. 30 of 44 got a value. The 16 that release under three times their relaxation energy were off by a median factor of 10, and by up to 10⁵. The other 14 were off by a median factor of about 6,000, and by up to 10¹⁰ or more, nearly all too low, as were all 7 at attractive centres.", "barriers": "Missed. The cross-sections' own had a value for only 11, which missed by 0.02 eV on average, or as much as their size. Of the 16 classical barriers on the curves, 8 were under 0.1 eV, and the rest were 0.12 to 2.3 eV. So a high barrier or a small cross-section here doesn't show that the real capture is slow."}, "known_error": "A random sample, of 69 levels of 25 defects, was repeated in HSE06 in a cell about twice as large, at one k-point. In gaps over 2 eV the levels moved by 0.3% of the gap on average, the relaxation energies by 1.5% of their mean and the barriers by 5% of theirs. In narrower gaps those were 1.3%, 7% and 27%, the last mostly in a few cases. Cross-sections typically moved under twofold, but at worst by over 10⁵ (in Ge). By the later, fuller set of those repeats, about one in nine distances between the minima, and one in seven Huang–Rhys factors, moved by 10% or more. Searching 26 crossings in all coordinates changed their barriers by about 20% of their mean, and lowered 5 by over 0.1 eV. In a small cell, VASP's HSE06 repeated 172 sums of the two relaxation energies to 0.3% of their mean in the wider gaps, and to 0.5% in the narrower. In one more it ended in another electronic state, and was 55% higher. A barrier that rests on an extended curve is rough. Searching 61 defects again, with three times the random moves, found a lower state at 7 of their 183 stable charges (4%).", "definitions": "Q is the mass-weighted distance along the straight line from the higher charge's minimum (x = 0) to the lower's (x = 1). A charge's relaxation energy is its energy at the other's structure above its own minimum. Its phonon energy is from the cell's curvature along Q about that minimum, and its Huang–Rhys factor counts the phonons in its relaxation. A barrier on the curves is the least classical energy at which the two states meet, with the carrier at its band's edge. Tunnelling or a crossing off the line can make a real activation energy far lower, and a repulsive centre's field adds to it. Marcus's is (released − λ)²/4λ, for the mean relaxation energy λ, where the two are within twofold. A capture is inverted if it releases more than the final charge's relaxation energy. Light's energies are vertical ones, between the level and that band's edge. They're given where they lie in the gap and both charges keep the carrier on the defect, and don't show that it glows. A width is at half height, for a Gaussian. It takes one vibration along the line for all those in the cell, and so is narrower than they would give wherever soft and stiff ones both take part. A cross-section is for direct capture by many phonons alone, into one final structure, and is the coefficient over √(3kT/m), with the density-of-states mass. It leaves out capture through excited or hydrogen-like states, other vibrations, Auger capture and light, so a real one can be far larger. The carrier is taken to be in its band, though many oxides trap holes by themselves. A host's atom between the sites, with an empty site beside it, has sometimes just swung aside by about 1 Å, with its bonds whole. A small v is a vacancy.", "notes_with_values_in_HSE06_unless_they_name_another_method": ["Some of these results are doubtful; see the notes after them."], "band_gap_eV": {"HSE06": 3.21, "DD-r²SCAN": 3.69, "HISS": 4.06, "r²SCAN": 2.36}, "level_above_valence_band_eV": {"HSE06": 0.38, "DD-r²SCAN": 0.61, "HISS": 0.63, "r²SCAN": 0.17}, "distance_between_the_minima_u½Å": {"HSE06": 1.22, "DD-r²SCAN": 1.42, "HISS": 1.92, "r²SCAN": 0.44}, "longest_move_of_an_atom_Å": {"HSE06": 0.06, "DD-r²SCAN": 0.07, "HISS": 0.12, "r²SCAN": 0.04}, "part_of_each_relaxation_energy_from_ions_beyond_the_cell_eV": 0.14, "states": [{"charge": 0, "net_spin_μB": 1, "structure_in_HSE06": "One Li lies on a 4-fold site of Ga, with 4 N at 1.93 to 2.32 Å. One Cd lies on a 4-fold site of Ga, with 4 N at 2.11 to 2.23 Å. Those two atoms are 3.13 Å apart."}, {"charge": -1, "net_spin_μB": 2, "structure_in_HSE06": "One Li lies on a 4-fold site of Ga, with 4 N at 1.93 to 2.32 Å. One Cd lies on a 4-fold site of Ga, with 4 N at 2.14 to 2.18 Å. Those two atoms are 3.16 Å apart."}], "electron_capture": {"reaction": "Cd_Ga–Li_Ga(0) + e⁻ → Cd_Ga–Li_Ga(-1)", "centre": "neutral", "energy_released_eV": {"HSE06": 2.84, "DD-r²SCAN": 3.08, "HISS": 3.43, "r²SCAN": 2.2}}, "hole_capture": {"reaction": "Cd_Ga–Li_Ga(-1) + h⁺ → Cd_Ga–Li_Ga(0)", "centre": "attractive", "energy_released_eV": {"HSE06": 0.38, "DD-r²SCAN": 0.61, "HISS": 0.63, "r²SCAN": 0.17}}, "agreement_between_methods": {"the_level_lies": {"in the gap's lower half": "HSE06, DD-r²SCAN, HISS and r²SCAN"}}, "atoms_in_HSE06": {"bonds_and_near_distances_that_change_most_Å_from_0_to_-1": ["N6–Cd1 2.231 → 2.172", "N6–Ga2 1.951 → 1.899", "N3–Cd1 2.130 → 2.183", "Ga1–N5 1.941 → 1.895", "N3–Li1 2.072 → 2.026", "Ga4–N6 1.931 → 1.896"], "columns": "atom | place at x = 0, in Å from the defect's middle | move to x = 1, in Å | moments at x = 0 and 1, in μB | Bader charges likewise", "nearest_atoms": ["Li1 | -0.71 0.50 1.30 | 0.01 0.00 -0.02 | 0.00 0.04 | 0.87 0.87", "Cd1 | 0.71 -0.50 -1.30 | 0.05 -0.01 -0.03 | 0.12 0.06 | 1.04 1.03", "N1 | -0.78 2.29 0.58 | 0.00 0.01 0.00 | -0.02 0.02 | -1.74 -1.75", "N2 | -0.76 0.35 3.25 | 0.00 0.00 0.00 | 0.03 0.08 | -1.71 -1.71", "N3 | 0.95 -0.64 0.81 | -0.03 0.01 0.03 | 0.63 0.64 | -1.31 -1.32", "N4 | -0.97 0.51 -2.06 | -0.01 -0.01 0.01 | 0.01 0.01 | -1.63 -1.65", "N5 | 0.85 -2.55 -2.02 | -0.03 -0.02 0.01 | 0.27 0.04 | -1.50 -1.64", "N6 | 2.59 0.45 -2.04 | -0.01 0.02 0.02 | 0.41 0.04 | -1.42 -1.64", "N7 | -2.57 -0.66 0.53 | 0.00 -0.01 0.00 | -0.70 0.69 | -1.29 -1.29", "Ga1 | -0.79 -3.32 -1.32 | 0.01 -0.01 -0.01 | 0.01 0.00 | 1.69 1.69", "Ga2 | 2.41 2.25 -1.31 | 0.03 -0.02 -0.02 | 0.01 0.00 | 1.68 1.69", "Ga3 | 2.43 0.37 -3.98 | 0.00 0.01 0.05 | 0.01 0.00 | 1.69 1.69", "Ga4 | 4.06 -0.57 -1.32 | -0.03 0.04 -0.02 | 0.01 0.00 | 1.69 1.69"]}, "host_crystal": {"primitive_cell_Å": ["3.1839 0.0000 0.0000", "-1.5920 2.7574 0.0000", "0.0000 0.0000 5.1846"], "supercell_matrix": [[3, -1, 1], [-2, -3, 2], [1, -2, -2]], "nearest_image_Å": 12.6, "means_over_directions_in_r²SCAN": {"optical_permittivity": 5.43, "static_permittivity": 9.95, "mean_longitudinal_optical_phonon_meV": 91}, "masses_of_one_band_and_valley_in_HSE06": {"electron": {"density_of_states": 0.2, "harmonic_mean": 0.2}, "hole": {"density_of_states": 1.4, "harmonic_mean": 0.51}}}, "notes_on_the_results": {"notes_with_values_in_HSE06_unless_they_name_another_method": ["This Cd_Ga–Li_Ga(0) lies 0.86 eV above the lowest that was found at that charge, and so is metastable. The level between the two charges' lowest states is at 1.24 eV from the valence band's edge.", "Cd_Ga–Li_Ga(0) has opposed moments, and may be a broken-symmetry stand-in for its true spin state.", "Cd_Ga–Li_Ga(-1) is never the lowest charge (a negative U), by at least 0.12 eV: 0 and -2 are equal at 1.12 eV from the valence band's edge.", "In HSE06, DD-r²SCAN, HISS and r²SCAN the carrier couldn't be followed, since in HSE06 another atom's moment also reverses between the two states, so there are no curves."]}, "run_times": ["HSE06 relaxation and search for lower electronic states in our DFT code, 4 runs (156 atoms): 24 to 52 s each on one H100.", "HSE06 in our DFT code: both charges' relaxations, the points of both curves, and the searches for lower electronic states (156 atoms): 269 s on one H100.", "HSE06 relaxation of the perfect supercell, and band edges in the primitive cell, in our DFT code (156 atoms): 19 s on one H200.", "HSE06 electron–phonon couplings with the band edges in our DFT code (156 atoms): 109 s on one H100.", "DD-r²SCAN in our DFT code: both charges' relaxations, the points of both curves, and the searches for lower electronic states (156 atoms): 347 s on one H100.", "DD-r²SCAN relaxation of the perfect supercell, and band edges in the primitive cell, in our DFT code (156 atoms): 17 s on one H200.", "HISS in our DFT code: both charges' relaxations, the points of both curves, and the searches for lower electronic states (156 atoms): 413 s on one H100.", "HISS relaxation of the perfect supercell, and band edges in the primitive cell, in our DFT code (156 atoms): 28 s on one H200.", "r²SCAN in our DFT code: both charges' relaxations, the points of both curves, and the searches for lower electronic states (156 atoms): 1,317 s on 32 vCPUs (Intel Xeon 6975P-C).", "r²SCAN relaxation of the perfect supercell, and band edges in the primitive cell, in our DFT code (156 atoms): 12 s on one H200."]}